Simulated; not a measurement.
{"material": "amorphous Ge₀.₉Ti₀.₁O₂ on monolayer WS₂", "family": "amorphous insulators on monolayer channels", "design": {"channel": "WS2", "host": "Ge", "guest": "Ti", "share": 0.1, "nitrogen": 0}, "what": "one periodic stack of amorphous Ge₀.₉Ti₀.₁O₂ and monolayer WS₂, with two interfaces", "formula": "Ti4W12Ge37H8O86S24", "method": "A stack is periodic, with one perfect trigonal prismatic sheet of 12 formula units between the two faces of a film of the insulator. The film was melted and quenched alone by the learned potential PET-MAD, with every mass set to 25 u, and four hydrogens on each face, which extra anions balance (two H₂O in an oxide). Restraints kept it within 21 Å, the anions apart, and each hydrogen on an anion near its face. That potential, with D3's dispersion, laid the sheet on the film and set the stack's height. Then r²SCAN+rVV10 relaxed its atoms for up to about eight steps at Γ, and r²SCAN at one other k-point lined up the sheet and the film's middle by the potentials at their atoms. The insulator's edges are medians over 6 cells of the glass alone, which PET-MAD quenched and r²SCAN relaxed. They are from PBE0 with 1/ε∞ of exact exchange, in one snapshot of PET-MAD's zero-point and 300 K vibrations. The sheet is cut from the 2H crystal, as r²SCAN+rVV10 relaxes that. Its edges are the free sheet's in HSE06, each moved as spin–orbit coupling moves r²SCAN's. The code is our DFT code, but for the crystal, the spin–orbit shifts and the glass's ε∞, which are VASP's.", "check_against_measurements": {"summary": "This method failed its check, against 20 barriers for holes by photoemission on MoS₂ and WS₂ of one or more layers. A change of insulator was 1.31 eV off (root mean square), where 0.5 was allowed and predicting no change gives 1.28. The values were 1.0 eV off, and the worst, one each of TiO₂ and ZnO, 2.5 eV. Three changes of channel on silica were 0.95 eV off, against 0.57. Six conduction edges by internal photoemission were from 0.4 eV too low to 1.4 eV too high. These figures are from before hydrogen was tethered to the anions in the melt. The channel's gap, which the barrier for electrons subtracts, is unchecked, as are the density, the permittivity and the bonds.", "properties": {}}, "caveats": ["The barriers rest on the dipoles of the film's faces, which the potential and the assumed amount of hydrogen set, and the standard errors leave that out. The potential feels no long-range field, and nothing keeps a film unpolarised. So a stack's barriers are for the film's middle, between faces whose own can differ by 2 eV. An insulator that is grown on a sheet may meet it quite differently, and its screening of the sheet's gap isn't included.", "A stack has a gap if r²SCAN gives it over 0.3 eV at its one k-point. The others are averaged in, and the mean is unsound if they are the majority.", "By our own rule, a cell is partly crystallised if its cations' strongest Bragg peak is over half a perfect crystal's. Glassy ones have 0.15 to 0.4 of it, and some lie between.", "The hybrid's gaps of these glasses can miss those of real films by about 2 eV either way. Silica's is 9.9 eV against a measured 8.9 (Afanas'ev and Stesmans, 2000).", "The quick quench leaves defects in some films, such as molecules of water, or silicon with under four anions."], "this_stack": {"electron_barrier_ev": -0.306, "hole_barrier_ev": 4.958, "r2scan_gap_at_one_k_point_ev": 0.737}, "mean_of_all_stacks": {"electron_barrier_ev": 0.272, "hole_barrier_ev": 4.384, "percent_with_a_gap": 100.0}, "partly_crystallised": false, "strongest_bragg_peak_of_the_cations": 0.227, "closest_pair_across_without_hydrogen": {"atoms": "S–O", "angstrom": 2.9}, "hydrogens_on_no_anion": 0, "oxygens_with_two_or_more_hydrogens": 2, "quench_ps": 15.3, "structure_from_learned_potential": {"lattice_angstrom": [[10.97, 0.0, 0.0], [-5.485, 9.5, 0.0], [0.0, 0.0, 27.305]], "sites_fractional": [["W", 0.1549, 0.6745, 0.0646], ["S", 0.8217, 0.3406, 0.0075], ["S", 0.8226, 0.3415, 0.122], ["W", 0.3224, 0.0075, 0.0653], ["S", 0.9881, 0.6744, 0.0076], ["S", 0.9881, 0.6734, 0.1222], ["W", 0.156, 0.174, 0.0649], ["S", 0.8214, 0.8402, 0.0085], ["S", 0.8226, 0.8408, 0.1231], ["W", 0.3222, 0.5077, 0.0653], ["S", 0.9887, 0.1735, 0.0079], ["S", 0.9906, 0.1765, 0.1221], ["W", 0.4892, 0.8409, 0.0665], ["S", 0.1565, 0.5079, 0.0073], ["S", 0.1537, 0.5081, 0.121], ["W", 0.489, 0.3402, 0.0644], ["S", 0.1559, 0.0073, 0.008], ["S", 0.1562, 0.0084, 0.1225], ["W", 0.6556, 0.6741, 0.0661], ["S", 0.3222, 0.3416, 0.0076], ["S", 0.3228, 0.3403, 0.1216], ["W", 0.8227, 0.0073, 0.0657], ["S", 0.4901, 0.6763, 0.01], ["S", 0.4877, 0.6728, 0.1235], ["W", 0.6557, 0.1743, 0.065], ["S", 0.3243, 0.8415, 0.0083], ["S", 0.3209, 0.8405, 0.1226], ["W", 0.8216, 0.5073, 0.0648], ["S", 0.489, 0.1731, 0.0076], ["S", 0.4893, 0.1747, 0.1221], ["W", 0.9888, 0.8408, 0.0654], ["S", 0.6553, 0.5088, 0.0077], ["S", 0.6546, 0.5057, 0.1222], ["W", 0.9886, 0.3412, 0.0645], ["S", 0.6553, 0.0062, 0.0087], ["S", 0.6565, 0.0091, 0.123], ["O", 0.1286, 0.1608, 0.2456], ["O", 0.4047, 0.1089, 0.6153], ["O", 0.698, 0.4862, 0.5297], ["Ge", 0.9193, 0.3231, 0.7075], ["O", 0.7198, 0.9561, 0.5486], ["Ge", 0.2599, 0.3338, 0.8018], ["O", 0.7659, 0.8774, 0.7395], ["O", 0.1952, 0.6919, 0.5536], ["O", 0.2547, 0.4608, 0.207], ["Ge", 0.8322, 0.6433, 0.8304], ["O", 0.2571, 0.0973, 0.4354], ["O", 0.2959, 0.2093, 0.7768], ["O", 0.817, 0.6052, 0.4191], ["O", 0.8926, 0.1922, 0.7486], ["O", 0.7388, 0.4981, 0.6359], ["O", 0.2246, 0.7362, 0.7527], ["Ge", 0.2319, 0.1842, 0.3841], ["O", 0.0559, 0.0951, 0.3693], ["Ge", 0.9956, 0.8215, 0.6698], ["Ge", 0.3952, 0.0931, 0.3039], ["Ge", 0.9516, 0.5704, 0.4069], ["Ge", 0.7881, 0.672, 0.5315], ["Ge", 0.0256, 0.3781, 0.4698], ["O", 0.2946, 0.9148, 0.3194], ["Ge", 0.5744, 0.4729, 0.6543], ["O", 0.729, 0.7262, 0.5811], ["O", 0.0367, 0.712, 0.6356], ["Ge", 0.6347, 0.7948, 0.6954], ["O", 0.475, 0.4133, 0.5989], ["O", 0.0506, 0.3263, 0.6689], ["Ge", 0.4565, 0.4401, 0.4325], ["Ge", 0.0317, 0.6475, 0.5772], ["O", 0.2128, 0.451, 0.5834], ["O", 0.6984, 0.5985, 0.8777], ["O", 0.2683, 0.3124, 0.6571], ["Ge", 0.138, 0.7569, 0.3275], ["O", 0.9659, 0.7233, 0.5361], ["O", 0.585, 0.8707, 0.4582], ["O", 0.9523, 0.0305, 0.4726], ["O", 0.909, 0.4691, 0.2587], ["O", 0.4618, 0.6203, 0.9121], ["Ge", 0.5567, 0.8718, 0.5213], ["O", 0.4335, 0.4496, 0.4965], ["O", 0.4145, 0.4322, 0.8359], ["Ge", 0.5167, 0.3987, 0.5389], ["O", 0.8757, 0.8154, 0.8189], ["O", 0.9591, 0.2674, 0.5222], ["O", 0.656, 0.8953, 0.643], ["O", 0.3999, 0.6961, 0.2644], ["O", 0.3993, 0.0593, 0.7194], ["O", 0.4309, 0.4626, 0.2826], ["Ge", 0.7828, 0.3719, 0.6173], ["O", 0.9478, 0.0687, 0.59], ["Ge", 0.5596, 0.9404, 0.4053], ["O", 0.7344, 0.6048, 0.2352], ["O", 0.1007, 0.7331, 0.3913], ["O", 0.4698, 0.8117, 0.3616], ["O", 0.1532, 0.9846, 0.6666], ["Ge", 0.8492, 0.582, 0.2765], ["O", 0.5747, 0.2074, 0.7947], ["O", 0.2497, 0.6072, 0.8517], ["O", 0.4624, 0.2147, 0.5238], ["O", 0.6683, 0.3335, 0.8922], ["O", 0.1441, 0.3899, 0.2988], ["O", 0.5727, 0.1647, 0.3216], ["O", 0.2932, 0.358, 0.4035], ["Ge", 0.7415, 0.7111, 0.4209], ["O", 0.3389, 0.1923, 0.3367], ["Ti", 0.9125, 0.0657, 0.4094], ["O", 0.4457, 0.699, 0.5403], ["O", 0.8047, 0.873, 0.3941], ["O", 0.9418, 0.4647, 0.5865], ["Ge", 0.2295, 0.4226, 0.692], ["O", 0.7258, 0.0661, 0.3789], ["Ge", 0.3322, 0.7441, 0.7032], ["Ge", 0.711, 0.3287, 0.8309], ["O", 0.4962, 0.7982, 0.7278], ["Ge", 0.0407, 0.6536, 0.7584], ["O", 0.7404, 0.4831, 0.7982], ["Ge", 0.9185, 0.2001, 0.812], ["Ge", 0.5373, 0.8056, 0.3033], ["O", 0.8074, 0.0275, 0.8322], ["O", 0.8607, 0.3097, 0.8362], ["Ge", 0.7533, 0.8672, 0.8026], ["Ge", 0.0022, 0.4321, 0.3066], ["O", 0.88, 0.2391, 0.3011], ["Ge", 0.5091, 0.1177, 0.5671], ["O", 0.7403, 0.7413, 0.4839], ["Ge", 0.7095, 0.1268, 0.3171], ["O", 0.5717, 0.6148, 0.6816], ["O", 0.2058, 0.4993, 0.4819], ["O", 0.2512, 0.4391, 0.7547], ["O", 0.4789, 0.0356, 0.4225], ["O", 0.1536, 0.6154, 0.3081], ["O", 0.9912, 0.7468, 0.2962], ["O", 0.6517, 0.7397, 0.3062], ["Ge", 0.3011, 0.5106, 0.2683], ["Ge", 0.6126, 0.5733, 0.2851], ["O", 0.9679, 0.743, 0.7283], ["O", 0.4733, 0.9768, 0.5294], ["Ge", 0.9883, 0.1235, 0.5265], ["Ti", 0.1487, 0.2767, 0.604], ["Ge", 0.3165, 0.9954, 0.6638], ["Ti", 0.4302, 0.1473, 0.454], ["O", 0.7089, 0.5166, 0.3212], ["O", 0.9784, 0.4827, 0.7369], ["O", 0.2799, 0.5892, 0.6706], ["O", 0.9566, 0.4903, 0.4623], ["O", 0.776, 0.2777, 0.6703], ["O", 0.9823, 0.2574, 0.4229], ["O", 0.1708, 0.2051, 0.5472], ["O", 0.5235, 0.3212, 0.43], ["Ti", 0.4556, 0.221, 0.7506], ["Ge", 0.5391, 0.5955, 0.8608], ["O", 0.6365, 0.9756, 0.2796], ["Ge", 0.2643, 0.5831, 0.5387], ["O", 0.0029, 0.6593, 0.8217], ["O", 0.6843, 0.234, 0.5768], ["O", 0.3789, 0.1224, 0.2422], ["O", 0.5212, 0.3515, 0.7024], ["O", 0.329, 0.8458, 0.6545], ["O", 0.5844, 0.7347, 0.8197], ["O", 0.9162, 0.4462, 0.361], ["O", 0.8653, 0.8587, 0.6561], ["O", 0.0936, 0.2572, 0.8302], ["Ge", 0.7841, 0.9001, 0.6025], ["O", 0.563, 0.5994, 0.4044], ["H", 0.1139, 0.2134, 0.2716], ["H", 0.1884, 0.3606, 0.2066], ["H", 0.0464, 0.0686, 0.247], ["H", 0.3037, 0.1453, 0.2401], ["H", 0.6532, 0.4128, 0.8969], ["H", 0.1574, 0.5956, 0.8567], ["H", 0.2858, 0.6685, 0.8236], ["H", 0.3778, 0.6209, 0.9003]]}, "structure_after_r2scan": {"lattice_angstrom": [[10.97, 0.0, 0.0], [-5.485, 9.5, 0.0], [0.0, 0.0, 27.305]], "sites_fractional": [["W", 0.1884, 0.7528, 0.0653], ["S", 0.8551, 0.4191, 0.0079], ["S", 0.8551, 0.4196, 0.1229], ["W", 0.3552, 0.0858, 0.0656], ["S", 0.0215, 0.7527, 0.0078], ["S", 0.0213, 0.7519, 0.1229], ["W", 0.1882, 0.2521, 0.0658], ["S", 0.8547, 0.9192, 0.0082], ["S", 0.8548, 0.9188, 0.1232], ["W", 0.3549, 0.5856, 0.0657], ["S", 0.0215, 0.2522, 0.0083], ["S", 0.0213, 0.2527, 0.123], ["W", 0.5216, 0.9196, 0.0663], ["S", 0.1887, 0.5858, 0.0079], ["S", 0.1883, 0.5871, 0.1227], ["W", 0.5221, 0.4188, 0.0648], ["S", 0.1882, 0.0857, 0.0082], ["S", 0.1884, 0.0852, 0.1231], ["W", 0.688, 0.7523, 0.0656], ["S", 0.3534, 0.4178, 0.0083], ["S", 0.3574, 0.419, 0.1224], ["W", 0.8547, 0.0856, 0.0657], ["S", 0.5216, 0.7543, 0.009], ["S", 0.5214, 0.7518, 0.1235], ["W", 0.6886, 0.2525, 0.0655], ["S", 0.3559, 0.9196, 0.0082], ["S", 0.3541, 0.919, 0.1233], ["W", 0.8547, 0.5857, 0.0652], ["S", 0.5218, 0.2517, 0.0078], ["S", 0.5221, 0.253, 0.1229], ["W", 0.0214, 0.9189, 0.0656], ["S", 0.6884, 0.5864, 0.0076], ["S", 0.6878, 0.585, 0.1225], ["W", 0.0218, 0.4196, 0.0655], ["S", 0.688, 0.0853, 0.0083], ["S", 0.6887, 0.0867, 0.1234], ["O", 0.1265, 0.1524, 0.24], ["O", 0.3556, 0.0659, 0.6084], ["O", 0.6886, 0.4648, 0.5274], ["Ge", 0.918, 0.2992, 0.7066], ["O", 0.7136, 0.936, 0.5494], ["Ge", 0.2629, 0.3109, 0.8001], ["O", 0.756, 0.8444, 0.7389], ["O", 0.1825, 0.6678, 0.5496], ["O", 0.2239, 0.4469, 0.2099], ["Ge", 0.8281, 0.6127, 0.8278], ["O", 0.2425, 0.0827, 0.4308], ["O", 0.304, 0.1905, 0.7742], ["O", 0.8018, 0.5809, 0.4257], ["O", 0.8859, 0.1615, 0.7453], ["O", 0.7358, 0.4888, 0.6339], ["O", 0.2164, 0.7282, 0.7487], ["Ge", 0.217, 0.1728, 0.3807], ["O", 0.04, 0.0868, 0.367], ["Ge", 0.9803, 0.7857, 0.6703], ["Ge", 0.3812, 0.076, 0.3057], ["Ge", 0.9396, 0.5502, 0.4127], ["Ge", 0.7754, 0.6508, 0.5289], ["Ge", 0.0111, 0.3542, 0.4733], ["O", 0.2803, 0.9052, 0.3293], ["Ge", 0.5676, 0.4565, 0.6515], ["O", 0.715, 0.7004, 0.5797], ["O", 0.041, 0.7022, 0.6306], ["Ge", 0.625, 0.7716, 0.6948], ["O", 0.4677, 0.3856, 0.5966], ["O", 0.0471, 0.3019, 0.6668], ["Ge", 0.4437, 0.4241, 0.4303], ["Ge", 0.02, 0.6257, 0.5734], ["O", 0.2147, 0.4382, 0.5827], ["O", 0.6979, 0.5651, 0.8752], ["O", 0.2677, 0.2962, 0.6551], ["Ge", 0.1244, 0.7441, 0.3341], ["O", 0.9536, 0.7033, 0.5334], ["O", 0.5855, 0.8622, 0.4584], ["O", 0.9461, 0.0084, 0.4717], ["O", 0.8927, 0.4567, 0.2661], ["O", 0.4817, 0.5982, 0.9172], ["Ge", 0.552, 0.8548, 0.5212], ["O", 0.4227, 0.4293, 0.4948], ["O", 0.4106, 0.4053, 0.8374], ["Ge", 0.5077, 0.377, 0.536], ["O", 0.8715, 0.7848, 0.8158], ["O", 0.9549, 0.2439, 0.5266], ["O", 0.6534, 0.8768, 0.6432], ["O", 0.3766, 0.6821, 0.2658], ["O", 0.4089, 0.0479, 0.7119], ["O", 0.4182, 0.4546, 0.2835], ["Ge", 0.7726, 0.356, 0.6179], ["O", 0.9453, 0.0332, 0.5883], ["Ge", 0.5461, 0.9222, 0.4057], ["O", 0.7238, 0.5917, 0.2397], ["O", 0.0852, 0.7156, 0.3981], ["O", 0.4531, 0.7919, 0.3632], ["O", 0.1376, 0.9474, 0.678], ["Ge", 0.837, 0.5734, 0.2826], ["O", 0.5782, 0.1794, 0.7893], ["O", 0.2576, 0.5741, 0.8516], ["O", 0.4507, 0.193, 0.521], ["O", 0.662, 0.2943, 0.8885], ["O", 0.1323, 0.3779, 0.3044], ["O", 0.5567, 0.1522, 0.3272], ["O", 0.2799, 0.3451, 0.4021], ["Ge", 0.7304, 0.6907, 0.4204], ["O", 0.3207, 0.1817, 0.3321], ["Ti", 0.897, 0.045, 0.4089], ["O", 0.4386, 0.6799, 0.5374], ["O", 0.7992, 0.853, 0.3936], ["O", 0.9275, 0.4427, 0.5843], ["Ge", 0.2263, 0.4032, 0.691], ["O", 0.7117, 0.045, 0.3788], ["Ge", 0.3246, 0.7245, 0.7017], ["Ge", 0.7098, 0.2984, 0.8276], ["O", 0.4873, 0.7758, 0.727], ["Ge", 0.0343, 0.623, 0.7574], ["O", 0.7404, 0.4531, 0.7946], ["Ge", 0.9172, 0.1716, 0.8088], ["Ge", 0.5164, 0.7924, 0.3031], ["O", 0.8067, 0.0001, 0.8299], ["O", 0.8618, 0.2831, 0.8327], ["Ge", 0.7479, 0.8368, 0.8022], ["Ge", 0.9897, 0.418, 0.3116], ["O", 0.8648, 0.2249, 0.3041], ["Ge", 0.485, 0.0927, 0.567], ["O", 0.7229, 0.722, 0.4832], ["Ge", 0.6933, 0.1144, 0.3186], ["O", 0.5509, 0.5917, 0.6776], ["O", 0.1942, 0.4726, 0.4812], ["O", 0.2589, 0.4189, 0.7529], ["O", 0.4662, 0.0164, 0.425], ["O", 0.1386, 0.6024, 0.3148], ["O", 0.9786, 0.7368, 0.3034], ["O", 0.6375, 0.7349, 0.3052], ["Ge", 0.2827, 0.4958, 0.2698], ["Ge", 0.5998, 0.5663, 0.2875], ["O", 0.937, 0.6819, 0.7239], ["O", 0.4653, 0.954, 0.5317], ["Ge", 0.9818, 0.0974, 0.5262], ["Ti", 0.1482, 0.2627, 0.6022], ["Ge", 0.2995, 0.9666, 0.6624], ["Ti", 0.4144, 0.1315, 0.4509], ["O", 0.6965, 0.5175, 0.3276], ["O", 0.9996, 0.4553, 0.7396], ["O", 0.2642, 0.5667, 0.6704], ["O", 0.9456, 0.4699, 0.4685], ["O", 0.7751, 0.2712, 0.672], ["O", 0.9589, 0.232, 0.4267], ["O", 0.166, 0.1867, 0.5461], ["O", 0.5103, 0.305, 0.4268], ["Ti", 0.4618, 0.2028, 0.7466], ["Ge", 0.5389, 0.5672, 0.8623], ["O", 0.6095, 0.9646, 0.2807], ["Ge", 0.258, 0.5642, 0.5363], ["O", 0.0, 0.6322, 0.8204], ["O", 0.6555, 0.2114, 0.583], ["O", 0.3686, 0.0893, 0.2429], ["O", 0.5239, 0.338, 0.6998], ["O", 0.3278, 0.8264, 0.652], ["O", 0.5804, 0.7052, 0.8205], ["O", 0.9044, 0.4243, 0.3678], ["O", 0.8519, 0.824, 0.6554], ["O", 0.0929, 0.2293, 0.8257], ["Ge", 0.7769, 0.8746, 0.6021], ["O", 0.5514, 0.5848, 0.4034], ["H", 0.0967, 0.1802, 0.2694], ["H", 0.1746, 0.3446, 0.2087], ["H", 0.043, 0.0704, 0.228], ["H", 0.2979, 0.1169, 0.2369], ["H", 0.6496, 0.3738, 0.8962], ["H", 0.1646, 0.5558, 0.8603], ["H", 0.2962, 0.6578, 0.8316], ["H", 0.3922, 0.5939, 0.9112]]}, "definitions": "The barrier for holes is the channel's valence edge less the insulator's, and that for electrons is the insulator's conduction edge less the channel's. By our own rule, the glass's valence edge passes over one filled level for every 20 anions, which in oxides usually puts it 0.2 to 0.7 eV under the highest, and with nitrogen can put it further. Its conduction edge passes over up to as many empty levels that are spread over fewer than ten atoms.", "run_times": ["r²SCAN and HSE06 on the channel in our DFT code, 2 runs (3 to 12 atoms): 22 to 28 s each on 16 vCPUs (AMD EPYC, Intel Xeon).", "melt, quench and vibrations of the glass with PET-MAD, 6 runs (114 atoms): 1,868 to 2,656 s each on 4 vCPUs (AMD EPYC).", "r²SCAN relaxation of the glass in our DFT code, 6 runs (114 atoms): 169 to 753 s each on 16 vCPUs (AMD EPYC).", "levels of the glass in our DFT code, once with HSE06 and twice with dielectric-dependent PBE0, 6 runs (114 atoms): 479 to 889 s each on 16 vCPUs (AMD EPYC, Intel Xeon).", "melt and quench of the film with PET-MAD, 16 runs (135 atoms): 2,053 to 2,672 s each on 4 vCPUs (AMD EPYC).", "relaxation of the sheet on the film with PET-MAD and D3, 16 runs (171 atoms): 471 to 652 s each on 4 vCPUs (AMD EPYC).", "r²SCAN+rVV10 relaxation of the stack in our DFT code, 16 runs (171 atoms): 88 to 171 s each on 16 vCPUs (AMD EPYC, Intel Xeon)."]}